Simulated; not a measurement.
{"series": "On surfaces of HfF₄, a metal atom takes 1 I in exchange for the surface's halide", "what_changes": "the face or the site", "about": "These values are gathered from the members' own records, and the series may have further members that aren't given here. A pair of members is compared in the methods that have both. The methods disagree on it if two put it in opposite orders, each by more than any stated margin, and it's otherwise too close to tell if one is within that margin. Signs are counted likewise. A percentage is null where the mean size is within the margin. Agreement between methods doesn't show that they're right.", "quantities": [{"quantity": "the energy to take up the last ligand from its acid, in eV", "methods_and_checks": ["A model of a step in thermal atomic layer etching. Materials and reagents are varied systematically, so this pair needn't be a known or workable etch. Each value is the energy of its equation's right side less the left, so a large positive one is a very unfavourable step. What isn't in square brackets is a gas. Each gas is the one written molecule, though some would condense or form dimers, as those of Al and Ga do strongly. Plane-wave PAW DFT, with no zero-point terms. Learned potentials proposed the structures, r²SCAN+rVV10 converged them, and any other method is a single point on those. RPBE has no dispersion term, so can put a state that dispersion binds, as it does a large adsorbed molecule, far too high. This sort missed our check against the temperatures at which chlorosilanes and TiCl₄ begin to etch fluoride powders, which tests only an order. Over 17 cases, the energy of an atom's whole removal from one flat face in r²SCAN+rVV10 put 28 of 38 like pairs (74%) in the measured order, where the mark was 75% and chance gives 50%. Those cases rest on seven slabs, and no other ligand or sort of surface was tested. With two or more ligands on the atom, one search alone can miss a far lower form. "], "members": [{"member": "HfF₄(100)", "note": "[surface] + HI → [Hf with 1 I] + HF.", "r²SCAN+rVV10": 0.39, "HSE06-D3(BJ)": 0.22, "rev-vdW-DF2": 0.42, "RPBE": 0.59, "ωB97M-V": 0.38}, {"member": "HfF₄(100) with one added HfF₄ unit", "note": "[surface] + HI → [Hf with 1 I] + HF. It starts from a rebuilt surface, 0.09 eV below the prepared one in r²SCAN+rVV10, in which the Hf atom has 6 F as neighbours. HSE06-D3(BJ), rev-vdW-DF2 and above all RPBE put the prepared surface below the rebuilt one, which shifts their values wherever only one side is rebuilt. With 1 I, 1 of the surface's own F has gone to a new site, and that state's energy includes this, on which the methods can differ much.", "r²SCAN+rVV10": 0.33, "HSE06-D3(BJ)": 0.06, "ωB97M-V": 0.3}, {"member": "amorphous HfF₄", "note": "[surface] + HI → [Hf with 1 I] + HF. Its own record lists a doubt.", "r²SCAN+rVV10": 0.3, "HSE06-D3(BJ)": 0.15, "rev-vdW-DF2": 0.37, "ωB97M-V": 0.3}]}, {"quantity": "the energy for the atom to leave with its ligands, in eV", "methods_and_checks": ["A model of a step in thermal atomic layer etching. Materials and reagents are varied systematically, so this pair needn't be a known or workable etch. Each value is the energy of its equation's right side less the left, so a large positive one is a very unfavourable step. What isn't in square brackets is a gas. Each gas is the one written molecule, though some would condense or form dimers, as those of Al and Ga do strongly. Plane-wave PAW DFT, with no zero-point terms. Learned potentials proposed the structures, r²SCAN+rVV10 converged them, and any other method is a single point on those. RPBE has no dispersion term, so can put a state that dispersion binds, as it does a large adsorbed molecule, far too high. This sort missed our check against the temperatures at which chlorosilanes and TiCl₄ begin to etch fluoride powders, which tests only an order. Over 17 cases, the energy of an atom's whole removal from one flat face in r²SCAN+rVV10 put 28 of 38 like pairs (74%) in the measured order, where the mark was 75% and chance gives 50%. Those cases rest on seven slabs, and no other ligand or sort of surface was tested. With two or more ligands on the atom, one search alone can miss a far lower form. "], "members": [{"member": "HfF₄(100)", "note": "[Hf with 1 I] → [vacancy] + HfF₃I.", "r²SCAN+rVV10": 3.57, "HSE06-D3(BJ)": 3.23, "rev-vdW-DF2": 2.63, "RPBE": 0.56, "ωB97M-V": 3.62}, {"member": "HfF₄(100) with one added HfF₄ unit", "note": "[Hf with 1 I] → [vacancy] + HfF₃I. It starts from a rebuilt surface, 0.09 eV below the prepared one in r²SCAN+rVV10, in which the Hf atom has 6 F as neighbours. HSE06-D3(BJ), rev-vdW-DF2 and above all RPBE put the prepared surface below the rebuilt one, which shifts their values wherever only one side is rebuilt. With 1 I, 1 of the surface's own F has gone to a new site, and that state's energy includes this, on which the methods can differ much.", "r²SCAN+rVV10": 2.19, "HSE06-D3(BJ)": 1.77, "rev-vdW-DF2": 1.37, "ωB97M-V": 2.28}, {"member": "amorphous HfF₄", "note": "[Hf with 1 I] → [vacancy] + HfF₃I. Its own record lists a doubt.", "r²SCAN+rVV10": 3.01, "HSE06-D3(BJ)": 2.8, "rev-vdW-DF2": 2.22, "ωB97M-V": 3.07}]}, {"quantity": "the energy of the whole removal from this site, in eV", "methods_and_checks": ["A model of a step in thermal atomic layer etching. Materials and reagents are varied systematically, so this pair needn't be a known or workable etch. Each value is the energy of its equation's right side less the left, so a large positive one is a very unfavourable step. What isn't in square brackets is a gas. Each gas is the one written molecule, though some would condense or form dimers, as those of Al and Ga do strongly. Plane-wave PAW DFT, with no zero-point terms. Learned potentials proposed the structures, r²SCAN+rVV10 converged them, and any other method is a single point on those. RPBE has no dispersion term, so can put a state that dispersion binds, as it does a large adsorbed molecule, far too high. This sort missed our check against the temperatures at which chlorosilanes and TiCl₄ begin to etch fluoride powders, which tests only an order. Over 17 cases, the energy of an atom's whole removal from one flat face in r²SCAN+rVV10 put 28 of 38 like pairs (74%) in the measured order, where the mark was 75% and chance gives 50%. Those cases rest on seven slabs, and no other ligand or sort of surface was tested. With two or more ligands on the atom, one search alone can miss a far lower form. "], "members": [{"member": "HfF₄(100)", "note": "[surface] + HI → [vacancy] + HfF₃I + HF.", "r²SCAN+rVV10": 3.96, "HSE06-D3(BJ)": 3.45, "rev-vdW-DF2": 3.05, "RPBE": 1.15, "ωB97M-V": 4.0}, {"member": "HfF₄(100) with one added HfF₄ unit", "note": "[surface] + HI → [vacancy] + HfF₃I + HF. It starts from a rebuilt surface, 0.09 eV below the prepared one in r²SCAN+rVV10, in which the Hf atom has 6 F as neighbours. HSE06-D3(BJ), rev-vdW-DF2 and above all RPBE put the prepared surface below the rebuilt one, which shifts their values wherever only one side is rebuilt.", "r²SCAN+rVV10": 2.52, "HSE06-D3(BJ)": 1.83, "rev-vdW-DF2": 1.63, "ωB97M-V": 2.59}, {"member": "amorphous HfF₄", "note": "[surface] + HI → [vacancy] + HfF₃I + HF. Its own record lists a doubt.", "r²SCAN+rVV10": 3.31, "HSE06-D3(BJ)": 2.95, "rev-vdW-DF2": 2.59, "RPBE": 1.06, "ωB97M-V": 3.37}]}, {"quantity": "the energy to take up the last ligand from another reagent, in eV", "methods_and_checks": ["A model of a step in thermal atomic layer etching. Materials and reagents are varied systematically, so this pair needn't be a known or workable etch. Each value is the energy of its equation's right side less the left, so a large positive one is a very unfavourable step. What isn't in square brackets is a gas. Each gas is the one written molecule, though some would condense or form dimers, as those of Al and Ga do strongly. Plane-wave PAW DFT, with no zero-point terms. Learned potentials proposed the structures, r²SCAN+rVV10 converged them, and any other method is a single point on those. RPBE has no dispersion term, so can put a state that dispersion binds, as it does a large adsorbed molecule, far too high. This sort missed our check against the temperatures at which chlorosilanes and TiCl₄ begin to etch fluoride powders, which tests only an order. Over 17 cases, the energy of an atom's whole removal from one flat face in r²SCAN+rVV10 put 28 of 38 like pairs (74%) in the measured order, where the mark was 75% and chance gives 50%. Those cases rest on seven slabs, and no other ligand or sort of surface was tested. With two or more ligands on the atom, one search alone can miss a far lower form. "], "members": [{"member": "HfF₄(100)", "note": "[surface] + SiI₄ → [Hf with 1 I] + SiFI₃.", "r²SCAN+rVV10": -0.18, "HSE06-D3(BJ)": -0.15, "rev-vdW-DF2": -0.08, "RPBE": 0.11, "ωB97M-V": -0.19}, {"member": "HfF₄(100) with one added HfF₄ unit", "note": "[surface] + SiI₄ → [Hf with 1 I] + SiFI₃. It starts from a rebuilt surface, 0.09 eV below the prepared one in r²SCAN+rVV10, in which the Hf atom has 6 F as neighbours. HSE06-D3(BJ), rev-vdW-DF2 and above all RPBE put the prepared surface below the rebuilt one, which shifts their values wherever only one side is rebuilt. With 1 I, 1 of the surface's own F has gone to a new site, and that state's energy includes this, on which the methods can differ much.", "ωB97M-V": -0.27}, {"member": "amorphous HfF₄", "note": "[surface] + SiI₄ → [Hf with 1 I] + SiFI₃. Its own record lists a doubt.", "r²SCAN+rVV10": -0.27, "HSE06-D3(BJ)": -0.23, "rev-vdW-DF2": -0.13, "RPBE": 0.1, "ωB97M-V": -0.27}]}, {"quantity": "the energy of the whole removal from this site by that reagent, in eV", "methods_and_checks": ["A model of a step in thermal atomic layer etching. Materials and reagents are varied systematically, so this pair needn't be a known or workable etch. Each value is the energy of its equation's right side less the left, so a large positive one is a very unfavourable step. What isn't in square brackets is a gas. Each gas is the one written molecule, though some would condense or form dimers, as those of Al and Ga do strongly. Plane-wave PAW DFT, with no zero-point terms. Learned potentials proposed the structures, r²SCAN+rVV10 converged them, and any other method is a single point on those. RPBE has no dispersion term, so can put a state that dispersion binds, as it does a large adsorbed molecule, far too high. This sort missed our check against the temperatures at which chlorosilanes and TiCl₄ begin to etch fluoride powders, which tests only an order. Over 17 cases, the energy of an atom's whole removal from one flat face in r²SCAN+rVV10 put 28 of 38 like pairs (74%) in the measured order, where the mark was 75% and chance gives 50%. Those cases rest on seven slabs, and no other ligand or sort of surface was tested. With two or more ligands on the atom, one search alone can miss a far lower form. "], "members": [{"member": "HfF₄(100)", "note": "[surface] + SiI₄ → [vacancy] + HfF₃I + SiFI₃.", "r²SCAN+rVV10": 3.39, "HSE06-D3(BJ)": 3.08, "rev-vdW-DF2": 2.55, "RPBE": 0.67, "ωB97M-V": 3.43}, {"member": "HfF₄(100) with one added HfF₄ unit", "note": "[surface] + SiI₄ → [vacancy] + HfF₃I + SiFI₃. It starts from a rebuilt surface, 0.09 eV below the prepared one in r²SCAN+rVV10, in which the Hf atom has 6 F as neighbours. HSE06-D3(BJ), rev-vdW-DF2 and above all RPBE put the prepared surface below the rebuilt one, which shifts their values wherever only one side is rebuilt.", "r²SCAN+rVV10": 1.95, "HSE06-D3(BJ)": 1.46, "ωB97M-V": 2.01}, {"member": "amorphous HfF₄", "note": "[surface] + SiI₄ → [vacancy] + HfF₃I + SiFI₃. Its own record lists a doubt.", "r²SCAN+rVV10": 2.74, "HSE06-D3(BJ)": 2.57, "rev-vdW-DF2": 2.09, "ωB97M-V": 2.8}]}]}